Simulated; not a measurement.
{"reaction": "Mg(C5Me5)2 → Mg(C5Me5) + C5Me5", "what": "Loss of C5Me5 from bis(pentamethylcyclopentadienyl)magnesium as a radical, in the gas", "ligands": {"C5Me5": "pentamethylcyclopentadienyl"}, "about": "Each species is calculated as one uncharged molecule in vacuum, in its lowest form found, whatever its form in a real solid, liquid or vapour. Molecules are chosen to fill series, and some have never been made.", "series": ["Loss of C5Me5 from M(C5Me5)2 as a radical, in the gas", "Loss of X from MgX2 as a radical, in the gas"], "method": {"program": "The DFT code, in Gaussian basis sets, with all electrons and scalar relativity (X2C).", "structures": "Shapes, conformers and spins were searched with the learned potential OrbMol-v2. The lowest few of each spin were then relaxed in PBE0-D3(BJ), which also gave the harmonic vibrations. That used x2c-TZVPPall on C and H, and the energies' basis on other atoms.", "energies": "Single points on those structures, each with a search for lower electronic states, in x2c-TZVPPall (quadruple zeta from K on) with added diffuse functions, and with no counterpoise correction. Open shells are unrestricted, and so is a singlet where that lowers it. Each species has the spin that is lowest in ωB97M-V, which is the main method. ωB97M(2) is a double hybrid.", "thermal_terms": "An ideal gas at 1 bar, of rigid rotors with PBE0-D3(BJ)'s unscaled harmonic vibrations. The entropy of modes under about 100 cm⁻¹ is damped by Grimme's formula. Only one conformer counts, so entropies and free energies of floppy molecules are rough. All the methods share these terms, and the spin–orbit shift.", "charges_and_bond_orders": "Intrinsic charges and spin populations come from the DFT code's own form of intrinsic atomic orbitals, and bond orders are Wiberg–Mayer indices in similar orbitals.", "spin_orbit_coupling": "Only degenerate radicals' first-order lowering is counted, from their PBE0 orbitals, or for a free atom from the DFT code's built-in PBE atom."}, "check_against_measurements": "This reaction counts as unchecked, as the check had too few cases like it. On 36 measured main-group bond enthalpies (nearly all to H, halogens or alkyls, and none of them to Ga or In), ωB97M-V is off by a mean of 10 kJ/mol (3.1%), and passes the marks that were set beforehand.", "check_of_the_search": "Of 139 random reactions that were searched again, with 2.5 times the effort and other random starts, 0 of 263 species and 2 of 32 saddles came out over 4 kJ/mol lower. The largest fall in a barrier was 41 kJ/mol (13%). The reaction enthalpies moved by a mean of 0.1 kJ/mol (0.04%). That leaves out 1 whose repeat hadn't ended.", "products_less_reactants": {"enthalpy_at_298_K_kJ_per_mol": {"ωB97M-V": 321.2, "PBE0-D3(BJ)": 300.3, "r²SCAN-D4": 288.6, "ωB97M(2)": 308.7}, "agreement": "The 4 values agree on its sign. They span 33 kJ/mol, or 10% of ωB97M-V's.", "its_parts_kJ_per_mol": {"ωB97M-V electronic energy": 332.3, "spin–orbit shift": 0.0, "PBE0-D3(BJ) zero-point energy": -11.0, "heating to 298 K": -0.1}, "PBE0-D3(BJ)_entropy_at_298_K_J_per_mol_K": 197, "ωB97M-V_Gibbs_energy_at_1_bar_kJ_per_mol": {"298 K": 263, "500 K": 219, "700 K": 175}, "D3(BJ)_dispersion's_part_of_PBE0's_value_kJ_per_mol": 35.7}, "the_broken_bond_in_PBE0-D3(BJ)": {"ligand": "C5Me5", "binds": "by 5 of its 5 possible donor atoms", "distances_Å": {"Mg–C": [2.298, 2.298, 2.298, 2.298, 2.298]}, "sum_of_those_bonds'_orders": 0.28, "ligand's_intrinsic_charge_e": -0.9, "ligand's_Bader_charge_e": -0.85, "electronic_energy_to_part_the_unrelaxed_fragments_kJ_per_mol": 337, "their_relaxation_afterwards_kJ_per_mol": {"the rest": -1, "the ligand": -24}}, "ceilings_on_the_rate": {"method": "A rough ceiling, as no path was searched: the equilibrium constant, times the rate at which the two products would rejoin if every collision of hard spheres 5 Å across did so, and at most kT/h. A barrier to rejoining, a change of spin or the need to line up makes the real rate lower, perhaps by powers of ten. It's the forward rate alone, in the high-pressure limit, so a small molecule at a reactor's pressure can be far slower, and a surface far faster. The rates aren't checked against measurements, and an error of 10 kJ/mol changes one 8-fold at 300 °C. The methods share their entropies, whose error can be tenfold too, and isn't in the spread.", "200 °C": {"log10_of_the_rate_per_s": {"ωB97M-V": -15.2, "PBE0-D3(BJ)": -12.9, "r²SCAN-D4": -11.6, "ωB97M(2)": -13.8}, "spread_across_methods_in_powers_of_ten": 3.6, "in_ωB97M-V": {"set_by": "the products' parting", "ΔH_kJ_per_mol": 320, "log10_of_the_prefactor_of_exp(−ΔH/RT)_per_s": 20.1}}, "300 °C": {"log10_of_the_rate_per_s": {"ωB97M-V": -8.9, "PBE0-D3(BJ)": -7.0, "r²SCAN-D4": -5.9, "ωB97M(2)": -7.8}, "spread_across_methods_in_powers_of_ten": 3.0, "in_ωB97M-V": {"set_by": "the products' parting", "ΔH_kJ_per_mol": 319, "log10_of_the_prefactor_of_exp(−ΔH/RT)_per_s": 20.1}}, "400 °C": {"log10_of_the_rate_per_s": {"ωB97M-V": -4.5, "PBE0-D3(BJ)": -2.9, "r²SCAN-D4": -2.0, "ωB97M(2)": -3.5}, "spread_across_methods_in_powers_of_ten": 2.5, "in_ωB97M-V": {"set_by": "the products' parting", "ΔH_kJ_per_mol": 318, "log10_of_the_prefactor_of_exp(−ΔH/RT)_per_s": 20.2}}}, "species": [{"species": "Mg(C5Me5)2", "name": "bis(pentamethylcyclopentadienyl)magnesium", "formula": "C20H30Mg", "spin": "singlet", "starts_relaxed": {"by the learned potential": 32, "by DFT, until clearly higher": 2}, "in_PBE0-D3(BJ)": {"bonds_to_the_centre": [{"ligand": "C5Me5", "count": 2, "binds": "by 5 of its 5 possible donor atoms", "distances_Å": {"Mg–C": [2.298, 2.298, 2.298, 2.298, 2.298]}, "sum_of_those_bonds'_orders": 0.28, "ligand's_intrinsic_charge_e": -0.9}], "angles_degrees": {"C5Me5–Mg–C5Me5": [180]}, "centre's_charge_e": {"intrinsic": 1.79, "Bader": 1.69}, "dipole_moment_D": 0.01, "highest_filled_level_eV": -5.42, "orbital_gap_eV": 4.94, "zero_point_energy_kJ_per_mol": 1163.3, "entropy_at_298_K_J_per_mol_K": 705, "strongest_harmonic_infrared_bands_[cm⁻¹,km/mol]": [[540, 213], [1470, 94], [3031, 486], [3089, 176], [3116, 173]], "atoms_Å": "Mg 0.000 0.000 0.000; C -0.097 -0.233 -3.355; C -0.831 -0.504 -2.083; C -1.749 0.374 -1.444; C -2.148 1.729 -1.928; C -2.261 -0.287 -0.294; C -3.293 0.253 0.641; C -1.660 -1.574 -0.222; C -1.950 -2.622 0.802; C -0.776 -1.708 -1.328; C 0.024 -2.922 -1.669; H -0.675 -0.550 -4.229; H 0.114 0.831 -3.482; H 0.857 -0.762 -3.394; H -2.434 2.386 -1.105; H -1.339 2.220 -2.472; H -3.005 1.678 -2.608; H -3.177 -0.149 1.650; H -4.307 0.001 0.312; H -3.243 1.341 0.716; H -2.780 -3.266 0.495; H -2.224 -2.184 1.764; H -1.089 -3.271 0.972; H 0.943 -2.666 -2.201; H 0.310 -3.483 -0.777; H -0.537 -3.608 -2.311; C 1.893 2.678 -0.759; C 1.634 1.599 0.241; C 2.259 0.322 0.273; C 3.290 -0.175 -0.687; C 1.774 -0.377 1.412; C 2.205 -1.735 1.858; C 0.848 0.468 2.084; C 0.136 0.152 3.359; C 0.761 1.689 1.360; C -0.056 2.879 1.742; H 2.165 2.270 -1.734; H 1.019 3.315 -0.904; H 2.715 3.330 -0.445; H 3.260 -1.261 -0.788; H 3.154 0.250 -1.684; H 4.303 0.088 -0.364; H 1.413 -2.255 2.400; H 3.070 -1.685 2.528; H 2.492 -2.367 1.015; H -0.827 0.662 3.423; H 0.720 0.458 4.233; H -0.054 -0.919 3.462; H -0.361 3.459 0.868; H 0.501 3.558 2.396; H -0.963 2.594 2.278"}}, {"species": "Mg(C5Me5)", "name": "(pentamethylcyclopentadienyl)magnesium", "formula": "C10H15Mg", "spin": "doublet", "⟨S²⟩_in_ωB97M-V": 0.75, "starts_relaxed": {"by the learned potential": 24, "by DFT, until clearly higher": 1}, "in_PBE0-D3(BJ)": {"bonds_to_the_centre": [{"ligand": "C5Me5", "count": 1, "binds": "by 5 of its 5 possible donor atoms", "distances_Å": {"Mg–C": [2.329, 2.33, 2.33, 2.331, 2.331]}, "sum_of_those_bonds'_orders": 0.24, "ligand's_intrinsic_charge_e": -0.95}], "centre's_charge_e": {"intrinsic": 0.95, "Bader": 0.89}, "centre's_intrinsic_spin_population": 0.94, "dipole_moment_D": 0.19, "highest_filled_level_eV": -4.72, "orbital_gap_eV": 2.86, "zero_point_energy_kJ_per_mol": 581.8, "entropy_at_298_K_J_per_mol_K": 462, "strongest_harmonic_infrared_bands_[cm⁻¹,km/mol]": [[420, 91], [1471, 43], [3032, 248], [3093, 64], [3122, 81]], "atoms_Å": "Mg 0.000 0.000 0.000; C -1.858 0.155 -2.864; C -1.748 0.569 -1.433; C -1.167 1.776 -0.957; C -0.562 2.850 -1.801; C -1.365 1.834 0.450; C -1.003 2.978 1.339; C -2.068 0.663 0.843; C -2.571 0.363 2.217; C -2.305 -0.119 -0.321; C -3.103 -1.380 -0.381; H -2.771 0.550 -3.322; H -1.890 -0.930 -2.972; H -1.019 0.519 -3.459; H -1.320 3.569 -2.130; H 0.199 3.413 -1.260; H -0.094 2.446 -2.700; H -1.813 3.712 1.389; H -0.115 3.505 0.984; H -0.803 2.652 2.361; H -3.570 0.783 2.374; H -1.923 0.783 2.988; H -2.644 -0.711 2.399; H -2.781 -2.027 -1.199; H -3.025 -1.956 0.543; H -4.166 -1.169 -0.539"}}, {"species": "C5Me5", "name": "pentamethylcyclopentadienyl radical", "formula": "C10H15", "smiles": "C[C]1C(C)=C(C)C(C)=C1C", "spin": "doublet", "⟨S²⟩_in_ωB97M-V": 0.767}], "run_times": ["search over shapes, conformers and spins, with the learned potential OrbMol-v2, 3 runs (25 to 51 atoms): 55 to 608 s each on 4 vCPUs (AMD EPYC).", "PBE0-D3(BJ) relaxations and vibrations, in the DFT code (51 atoms): 576 s on 32 vCPUs (Intel Xeon).", "single points in four functionals, with PBE0's charges and bond orders, in the DFT code (51 atoms): 349 s on 32 vCPUs (Intel Xeon).", "PBE0-D3(BJ) relaxations and vibrations, in the DFT code (26 atoms): 153 s on 16 vCPUs (AMD EPYC).", "single points in four functionals, with PBE0's charges and bond orders, in the DFT code (26 atoms): 105 s on 16 vCPUs (AMD EPYC).", "PBE0-D3(BJ) relaxations and vibrations, in the DFT code (25 atoms): 180 s on 8 vCPUs (AMD EPYC).", "single points in four functionals, with PBE0's charges and bond orders, in the DFT code (25 atoms): 133 s on 8 vCPUs (AMD EPYC).", "PBE0-D3(BJ) single points of the two unrelaxed fragments, in the DFT code (25 atoms): 27 s on 16 vCPUs (AMD EPYC)."]}